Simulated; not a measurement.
{"formula": "Gd2GeCl2", "space_group": "P-3m1", "property": "lattice thermal conductivity", "of": {"temperature_K": 300}, "method": {"name": "the phonons' Boltzmann equation with three-phonon, four-phonon and isotope scattering but none by spins, and wave-like tunnelling between branches, on forces from r²SCAN+rVV10", "program": "The DFT code, phono3py 4.13 and FourPhonon 1.3, with our own scripts for the force constants", "known_error": "In our test of r²SCAN+rVV10 near 300 K on 14 crystals of layers or chains, and none of molecules, it was typically a factor of 1.4 from the measured value, and mostly too high. None of those was a metal or a magnet, or held hydrogen."}, "notes": ["The crystal is taken as perfectly ordered, and any mixing of its elements on one kind of site, as in a solid solution, would usually lower the conductivity, and greatly if their masses differ widely.", "The conductivity is a mean over directions, for the perfect lattice as it is at 0 K, whether or not that survives to this temperature.", "The force constants were fitted to the forces in 68 randomly displaced supercells, without the long-range forces of Born charges, for which the crystal's gap in r²SCAN+rVV10 is too narrow.", "Across weak bonds the value is the least sure: in three layered crystals, other random supercells moved it by 11 to 24%, and the ratio of the best direction to the worst by up to 37%.", "The strongest bonds set the cubic forces' share, which says little of a loosely held atom.", "The carriers' medians are weighted by the heat that each mode carries, and that of the free path needn't be the product of the other two. These medians follow whichever modes still carry the heat, so more scattering can raise them.", "The carriers' speed along a direction is only its part that way, and the figures that name no direction are of the mean.", "Branches are counted from the lowest at each wavevector.", "The phonons' mesh has 2,601 wavevectors, and a listed mode's share of the heat is that of all its equivalent wavevectors together. The modes nearest Γ also stand for the longer waves that the mesh misses, so their shares, and those of the lowest frequencies, depend on the mesh.", "Tunnelling between branches is in the conductivity, and is left out of the shares of the heat and of the medians.", "The grains' walls are taken to scatter every phonon. The values by axis within one grain include tunnelling.", "The heat capacity and the diffusivity too are the vibrations' alone.", "Wavevectors q are in the reciprocal axes of the conventional cell.", "The remaining notes are on the crystal's structure and ground state.", "r²SCAN+rVV10 can choose the wrong magnetic order, or give one to a crystal that really has none."], "caution": "Some of these results are doubtful; see the notes after them.", "structure": {"cell": {"a": 4.123, "c": 9.106}, "sites": [["Gd", "2d", "1/3", "2/3", 0.1794], ["Ge", "1a", 0, 0, 0], ["Cl", "2d", "1/3", "2/3", 0.6513]], "relaxed_in": "r²SCAN+rVV10", "starting_structure": "a calculated one, made by putting other elements into a structure from the Materials Project or the Crystallography Open Database and relaxing it with the learned potential PET-OMat"}, "values": {"conductivity_W_per_m_K": 5.8, "conductivity_by_axis_W_per_m_K": {"a": 8.2, "b": 8.2, "c": 0.95}, "isotopically_pure_conductivity_W_per_m_K": 5.9, "conductivity_in_100_nm_grains_W_per_m_K": 3.9, "conductivity_by_axis_within_one_100_nm_grain_W_per_m_K": {"a": 5.5, "b": 5.5, "c": 0.58}, "frequency_below_which_heat_is_carried_in_100_nm_grains_cm-1": {"50%": 61, "90%": 121}, "percent_of_heat_by_the_lowest_three_branches_in_100_nm_grains": 76, "lattice_thermal_diffusivity_mm2_per_s": 3.9, "isochoric_heat_capacity_MJ_per_m3_K": 1.48, "heat_carriers": {"median_free_path_nm": 36, "median_speed_km_per_s": 2.0, "median_lifetime_ps": 17, "percent_of_heat_capacity_that_carries_half_the_heat": 3.1}, "heat_carriers_along_the_best_direction": {"median_speed_km_per_s": 1.7, "median_lifetime_ps": 17, "percent_of_heat_capacity_that_carries_half_the_heat": 2.0}, "heat_carriers_along_the_worst_direction": {"median_speed_km_per_s": 0.72, "median_lifetime_ps": 40, "percent_of_heat_capacity_that_carries_half_the_heat": 0.21}, "frequency_below_which_heat_is_carried_cm-1": {"50%": 55, "90%": 109}, "percent_of_heat_by_frequency_cm-1": {"0 to 20": 11, "20 to 40": 25, "40 to 60": 24, "60 to 80": 20, "80 to 100": 7, "100 to 120": 5, "120 to 140": 2, "140 to 160": 1, "over 160": 4}, "percent_of_heat_by_branch": {"1": 24, "2": 25, "3": 33, "4": 5, "5": 3, "6": 5, "7 to 15": 5}, "modes_that_carry_the_most_heat": [{"branch": 3, "at": "q = (1/17, 0, 0)", "equivalent_wavevectors": 6, "frequency_cm-1": 22, "speed_km_per_s": 3.9, "lifetime_ps": 86, "percent_of_heat": 3.4}, {"branch": 3, "at": "q = (1/17, 0, 1/9)", "equivalent_wavevectors": 6, "frequency_cm-1": 23, "speed_km_per_s": 3.6, "lifetime_ps": 94, "percent_of_heat": 2.6}, {"branch": 2, "at": "q = (1/17, 0, 0)", "equivalent_wavevectors": 6, "frequency_cm-1": 13, "speed_km_per_s": 2.3, "lifetime_ps": 180, "percent_of_heat": 2.4}, {"branch": 2, "at": "q = (0, 1/17, 1/9)", "equivalent_wavevectors": 6, "frequency_cm-1": 14, "speed_km_per_s": 2.1, "lifetime_ps": 190, "percent_of_heat": 1.8}, {"branch": 3, "at": "q = (1/17, 1/17, 1/9)", "equivalent_wavevectors": 12, "frequency_cm-1": 38, "speed_km_per_s": 3.6, "lifetime_ps": 27, "percent_of_heat": 1.1}, {"branch": 3, "at": "q = (0, 1/17, 1/9)", "equivalent_wavevectors": 6, "frequency_cm-1": 24, "speed_km_per_s": 3.6, "lifetime_ps": 41, "percent_of_heat": 1.1}, {"branch": 3, "at": "q = (1/17, 1/17, 0)", "equivalent_wavevectors": 6, "frequency_cm-1": 37, "speed_km_per_s": 3.7, "lifetime_ps": 34, "percent_of_heat": 0.8}, {"branch": 2, "at": "q = (1/17, 0, 1/9)", "equivalent_wavevectors": 6, "frequency_cm-1": 15, "speed_km_per_s": 2.2, "lifetime_ps": 83, "percent_of_heat": 0.8}], "heat_capacity_weighted_anharmonic_linewidth_percent_of_frequency": 0.95, "cubic_forces_at_classical_thermal_displacements_percent_of_harmonic": 21, "four_phonon_percent_of_heat_carrying_phonons_scattering": 6, "tunnelling_percent_of_conductivity": 1}, "ground_state": {"method": "r²SCAN+rVV10", "program": "dft", "energy_above_hull_meV_per_atom": 0, "magnetic_order": "antiferromagnetic"}, "notes_on_the_results": {"notes": ["The forces are those of the antiferromagnetic state that was calculated, at 0 K. Its spins then have less symmetry than the crystal, so the fit averages the force constants over their domains, and misses the harmonic forces by 1.8%. Heat that the spins carry is left out, and so is their scattering of phonons. That scattering would lower the lattice's part, above all where the spins are disordered. In our test at 300 K, MnF₂, MnO and MnTe, and NiO and Fe₂O₃ with a U, came out at 0.7 to 1.4 times their measured conductivities, but Cr₂O₃ at 3.4 times.", "The conductivity would be 8% higher without four-phonon scattering, and 6% lower in the relaxation-time approximation.", "Our own correction for the longest sound waves, which phono3py's mesh samples poorly, gives 6% of the conductivity.", "By the fitted force constants, the lowest optical mode at Γ is 80 cm⁻¹, moving the atoms mostly perpendicular to c, with 87% of its kinetic energy on Gd and 13% on Cl; and the lowest mode of the waves that double the cell, at A, is 20 cm⁻¹, moving the atoms mostly perpendicular to c, with 72% of its kinetic energy on Gd, 16% on Ge and 12% on Cl. Under 40 cm⁻¹ the fit can be off by tens of cm⁻¹, and can hide a weak instability. A mode can be low because its atoms are heavy, so these shares needn't show which atom is held most loosely.", "A separate calculation of its harmonic spectrum, by frozen waves, found no imaginary mode at its own wavevectors.", "The remaining notes are on the crystal's structure and ground state.", "In r²SCAN+rVV10, a gap as narrow as this crystal's is often half the real one, or less."]}, "run_times": {"this_property": ["Drawing of randomly displaced supercells: 1 s on 4 vCPUs (AMD EPYC).", "r²SCAN+rVV10 single point, 72 runs (spin-polarised): from 26 s (30 atoms, 3×3×3 k-mesh) to 6.6 min (50 atoms, 40 k-points) on 16 vCPUs, summing to 2.5 h.", "phono3py and FourPhonon, phonon Boltzmann transport with three-phonon scattering and randomly sampled four-phonon processes, after a fit of force constants to given forces (5 atoms, 2,601 three-phonon q-points): 2.9 min on 16 vCPUs (Intel Xeon).", "Together these used 40 vCPU-hours."]}}